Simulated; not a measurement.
{"formula": "Nb2NiRh", "space_group": "I4/mmm", "property": "electric field gradients and quadrupole couplings", "method": {"name": "r²SCAN", "program": "our DFT code", "known_error": "In our tests on 74 crystals, 83 quadrupole couplings of various elements lay typically 10% from the measured ones, and within 25% four times in five, though small ones can be far off."}, "notes": ["The gradients are for atoms at rest. Vzz is the tensor's principal value of largest size. A coupling is the size of eQVzz/h, for the isotope's tabulated quadrupole moment Q (Stone, IAEA, INDC(NDS)-0833, 2021).", "The gradient at Ni is less sure than the known error says. In our repeats of gradients over 0.3 × 10²¹ V/m² that passed our other checks, our DFT code's and VASP's sizes differed by over a quarter at 17 of 48 sites of Ni and 12 of 44 of Ir, against 4% of all others."], "caution": "Some of these results are doubtful; see the notes after them.", "structure": {"cell": {"a": 3.916, "c": 7.747}, "sites": [["Nb", "4d", 0, 0.5, 0.25], ["Ni", "2a", 0, 0, 0], ["Rh", "2b", 0, 0, 0.5]], "relaxed_in": "r²SCAN", "starting_structure": "a calculated one from the Alexandria database"}, "values": {"sites": {"Nb": {"Vzz_1e21_V_per_m2": -2.29, "asymmetry": 0.0, "Vzz_axis": "along c", "isotope": "93Nb", "quadrupole_coupling_size_MHz": 17.7, "highest_NQR_line_MHz": 2.95}, "Ni": {"Vzz_1e21_V_per_m2": -0.73, "asymmetry": 0.0, "isotope": "61Ni", "quadrupole_coupling_size_MHz": 2.87, "highest_NQR_line_MHz": 1.44}, "Rh": {"Vzz_1e21_V_per_m2": -0.31, "asymmetry": 0.0}}}, "ground_state": {"method": "r²SCAN", "program": "our DFT code", "energy_above_hull_meV_per_atom": 60, "magnetic_order": "none"}, "notes_on_the_results": {"notes": ["By Löwdin's projections, Nb's d orbitals hold 4.36 electrons, and dxy + dx²−y² − (dxz + dyz)/2 − dz² is +0.19, with z along the axis of Vzz. These counts move charge from anions to cations, so they compare only between sites with like neighbours, and to about 0.03 electron. A positive imbalance makes Vzz more positive, but uneven p orbitals, which aren't counted, often outweigh it.", "At Ni and Rh, a coarser mesh of k-points may change the gradient by up to a quarter, or by 0.04 × 10²¹ V/m² where it is small."]}, "run_times": {"this_property": ["Our DFT code, r²SCAN single point with electric field gradients (4 atoms, 16,000 k-points): 32 s on 16 vCPUs (Intel Xeon).", "Our DFT code, r²SCAN single point with electric field gradients (4 atoms, 6,615 k-points): 37 s on 4 vCPUs (Intel Xeon).", "Our DFT code, r²SCAN single point (4 atoms, 3,456 k-points): 32 s on 4 vCPUs (Intel Xeon).", "Together these used 13 vCPU-minutes."]}}